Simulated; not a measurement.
{"formula": "HfO2", "space_group": "Pca2_1", "property": "point defect", "of": {"defect": "W on Hf's site"}, "method": {"name": "HSE06 supercell at one k-point, with the atoms relaxed from where r²SCAN left them after a search in PBEsol, and corrected for its size, with r²SCAN's changes of energy in a larger supercell of 192 atoms", "program": "VASP 6.6.1, with our DFT code for the band gap and the permittivities, and pydefect 0.10.1 for the correction", "known_error": "Twelve levels of V to Ni in five semiconductors, none an oxide or halide, lay 0.2 eV too near the valence band on average and up to 0.75; those tests had no larger supercell, no relaxation in the hybrid and no 4d or 5d guest. This method failed a later check on impurities of many sorts, though it would have passed without the cases in Ge. It missed 11 of 52 measured levels, and we allowed at most a fifth. With each missed one put at a band edge, it was off by 17% of the gap on average, and a guess of mid-gap by 24%. That leaves out 54 more, which it hadn't settled or hadn't been run for. Of the 33 in hosts other than Ge it missed 2, and was off by 9%, against that guess's 24%."}, "notes": ["Charges from +2 to −4 were calculated, in a supercell of 96 atoms whose images lie 10.5 Å apart. There, at one mean-value k-point, away from Γ, VASP relaxed 65 defect structures with PBEsol, and then, with r²SCAN, the best at each charge that the defect held. A relaxation stops, often at its first step in the second functional, once it is predicted to gain under 4 meV more in the first or 8 meV in the second, and that gain is counted. One that runs out of steps may have up to 50 meV left. The size correction (after Kumagai and Oba) uses a static permittivity of 19 to 24 by axis.", "VASP then relaxed the perfect cell and seven of the defect's structures in HSE06, on the same lattice. The perfect cell's atoms moved by up to 0.01 Å, which gained 0.02 eV, and the defect's structures were given the same moves beforehand. The valence-band top is the perfect cell's highest level, moved by r²SCAN's step from its k-point to the true top, and the gap of 6.1 eV is HSE06's by our DFT code. These values leave out spin–orbit coupling, which narrows the ground state's gap by 0.05 eV.", "Where W has a partly filled d or f shell, its levels are less sure, since its starting structures and spins come from semilocal functionals, and a hybrid too can misplace such a shell.", "Each charge's spin was chosen at a k-point that splits degenerate levels, and in PBEsol unless another came close there, so a higher one may be the true one. Only the nearest neighbours are listed, so longer bonds may be left out.", "Spin–orbit coupling is left out, though it is strong in the 5d shell of W, so any level or spin that involves that shell is less sure.", "The remaining notes are on the crystal's structure and ground state.", "The gap in r²SCAN is typically 20 to 30% too narrow, by our tests."], "caution": "Some of these results are doubtful; see the notes after them.", "values": {"host_band_gap_eV": 6.08, "stable_charges": [2, 1, 0, -1, -3, -4], "further_charges_may_be_stable": true, "transition_levels": [{"charges": "+2/+1", "above_valence_band_eV": 2.8, "below_conduction_band_eV": 3.28}, {"charges": "+1/0", "above_valence_band_eV": 3.22, "below_conduction_band_eV": 2.86}, {"charges": "0/-1", "above_valence_band_eV": 4.61, "below_conduction_band_eV": 1.48}, {"charges": "-1/-3", "above_valence_band_eV": 5.18, "below_conduction_band_eV": 0.91}, {"charges": "-3/-4", "above_valence_band_eV": 5.31, "below_conduction_band_eV": 0.78}], "capture_of_a_carrier": {"charge_before": 0, "captures": "hole", "zero_phonon_line_eV": 3.22, "relaxation_energy_eV": 0.93, "mean_phonon_energy_meV": 76, "huang_rhys_factor": 12.4, "classical_barrier_to_nonradiative_capture_eV": 1.4, "emission_peak_if_radiative_eV": 2.29, "emission_width_at_300_K_eV": 0.66}}, "structure": {"cell": {"a": 5.247, "b": 5.031, "c": 5.06}, "sites": [["Hf", "4a", 0.0325, 0.233, 0], ["O", "4a", 0.133, 0.43, 0.3602], ["O", "4a", 0.2321, 0.9611, 0.7499]], "relaxed_in": "r²SCAN", "starting_structure": "a calculated one from the Materials Project"}, "ground_state": {"method": "r²SCAN", "program": "our DFT code", "energy_above_hull_meV_per_atom": 20, "magnetic_order": "none"}, "notes_on_the_results": {"notes": ["With r²SCAN, VASP also relaxed the states that are stable or nearly so in a larger supercell, of 192 atoms whose images lie 14.3 Å apart, and corrected them likewise. That changed their energies by +0.03 eV at +2, −0.01 eV at +1, 0.00 eV at 0, 0.00 eV at −1, +0.04 eV at −2, +0.08 eV at −3 and −0.08 eV at −4. HSE06 wasn't run in that cell, and its energies at those charges are given the same changes. A still larger cell might move a level by up to as much again, either way.", "As the Fermi level rises through the gap, the defect's charge goes from +2 to +1, then 0, then −1, then −3, then −4. (+2/+1) lies 2.80 eV above the valence-band top and 3.28 eV below the conduction-band bottom. (+1/0) lies 3.22 eV above the valence-band top and 2.86 eV below the conduction-band bottom. (0/−1) lies 4.61 eV above the valence-band top and 1.48 eV below the conduction-band bottom. (−1/−3) lies 5.18 eV above the valence-band top and 0.91 eV below the conduction-band bottom. It takes more than one electron at once, but there the charge −2 lies 0.01 eV higher, so near that a negative U isn't shown. (−3/−4) lies 5.31 eV above the valence-band top and 0.78 eV below the conduction-band bottom.", "Counting from the valence-band top, the study from r²SCAN's energies, in the same gap, has (+2/+1) at 2.96 eV; (+1/0) at 3.29 eV; (0/−1) at 4.65 eV; (−1/−2) at 4.99 eV; (−2/−3) at 5.04 eV; (−3/−4) at 5.24 eV.", "At a charge of +2, it has 7 O at 1.82 to 2.17 Å, where Hf had 7 O at 2.03 to 2.25 Å. At a charge of +1, with one unpaired electron and 89% of the atoms' spin on one W, it has 7 O at 1.94 to 2.20 Å, where Hf had 7 O at 2.03 to 2.25 Å. At a charge of 0, with two unpaired electrons and 92% of the atoms' spin on one W, it has 7 O at 2.04 to 2.26 Å, where Hf had 7 O at 2.03 to 2.25 Å. At a charge of −1, with three unpaired electrons and 90% of the atoms' spin on one W, it has 6 O at 2.07 to 2.21 Å, where Hf had 7 O at 2.03 to 2.25 Å (of which 1 O is now 2.83 Å away), and lies 0.3 Å off the site. At a charge of −3, with one unpaired electron and 88% of the atoms' spin on one W, it has 5 O at 2.03 to 2.31 Å, where Hf had 7 O at 2.03 to 2.25 Å (of which 2 O are now 2.81 to 3.20 Å away), and lies 0.7 Å off the site, and one O atom has moved 0.8 Å away from the defect's site.", "The defect's own relaxation in HSE06 gained 0.03 eV at +2, 0.01 eV at +1, 0.01 eV at 0, 0.01 eV at −1, 0.02 eV at −2, 0.02 eV at −3 and 0.03 eV at −4.", "At a charge of 0 the defect can capture a hole from the valence-band top, which frees 3.22 eV. The atoms then move, by 1.8 amu^½ Å in mass-weighted distance, and give 0.93 eV to phonons, so the emission peaks at 2.29 eV. Of that relaxation, 0.33 eV is the correction for the cell's size, mostly for the ions' polarisation beyond it. The motion and its forces are only those within the cell. By the forces that set off that motion, the phonons' mean energy is 76 meV, and so the Huang–Rhys factor is 12. That makes the band 0.63 eV wide at half its height in the cold, and 0.66 eV at 300 K. The two states' parabolas cross 1.4 eV up, which is the classical barrier to capture without light. Any error in HSE06's gap passes into these energies. Stiff modes rule the phonons' mean energy, so the Huang–Rhys factor is a lower bound. This isn't the light of a transition within W's own d or f shells, which wasn't calculated. In our one test, HSE06 put the emission of C in GaN 0.6 eV too low.", "HSE06 often makes so wide a gap too narrow, by a few tenths of an eV or, in the widest, by over 2 eV, so levels may lie further from one edge or both than is given, and one just inside the true gap may be missed.", "The functionals r²SCAN, HSE06 and DD-RSH-CAM agree that this defect can turn positive (a donor level) or negative (an acceptor level), but not on its charges: in r²SCAN it is stable at a charge of +2, +1, 0, −1, −2, −3 and −4; in HSE06 at +2, +1, 0, −1, −3 and −4; in DD-RSH-CAM at +2, +1, 0, −1 and −4. A level counts here however deep it is, and needn't dope the crystal. Further charges may be stable in HSE06 and DD-RSH-CAM. Of the levels that can be compared, (0/−1) differs most: r²SCAN, HSE06 and DD-RSH-CAM put it 76%, 76% and 70% of the way up their gaps, and differ by 6% of the gap. These results aren't independent: each hybrid starts from r²SCAN's structures and spins and tries no other charge, and r²SCAN takes HSE06's band edges.", "Across a series of dopants on Hf's site in this crystal, r²SCAN, HSE06 and DD-RSH-CAM mostly agree on the trend of the levels that all three give as values. Among 10 dopants, 29 pairs of those levels have the same charges and lie at least 5% of the gap apart in some functional, and all three put 26 of these pairs in the same order. That leaves out any level that one of them doesn't settle, on which they may agree less. On whether a dopant can turn positive, negative, both or neither anywhere in the gap, they agree for 10 of the 10 whose stable charges all three give.", "The remaining notes are on the crystal's structure and ground state.", "The crystal lies 20 meV per atom above another structure of this formula, a measured one (COD 1528988) in space group P2_1/c."]}, "run_times": {"this_property": ["Our DFT code, r²SCAN single point (12 atoms, 96 k-points): 13 s on 4 vCPUs (AMD EPYC).", "Our DFT code, HSE06 single point with band energies (12 atoms, 36 k-points, bands at 10 k-points): 60 s on 16 vCPUs (AMD EPYC).", "Our DFT code, r²SCAN single point with band energies (12 atoms, 128 k-points, bands at 4 k-points): 17 s on 4 vCPUs (AMD EPYC).", "Our DFT code, r²SCAN DFPT Γ-point phonons, permittivity and Born charges with their ground state (12 atoms, 96 k-points, further k-points of its own for the field's response): 32 s on 16 vCPUs (AMD EPYC).", "pydefect, finite-size charge corrections, 69 runs: 2 to 3 s each on 4 vCPUs, summing to 2.8 min.", "Its runs, timed or not, include those on the perfect crystal, and the semilocal search for the defect's structures."]}}